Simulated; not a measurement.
{"formula": "Y2Mo4O15", "space_group": "P2_1/c", "property": "elastic stiffness", "method": {"name": "r²SCAN, from the stresses under strains of about 1% with the atoms relaxed, at 0 K", "program": "dft", "known_error": "In our tests of r²SCAN on semiconductors and insulators without moments, the bulk modulus was typically 6% from the measured one (167 crystals), and the shear modulus 4%, mostly too high (57)."}, "notes": ["The constants are the independent ones, in Voigt's notation, with x along a and y in the plane of a and b.", "The first three moduli are a polycrystal's, as Hill's means of Reuss's and Voigt's bounds, and they give the sound speeds and the Debye temperature. The hydrostatic bulk modulus is a single crystal's, in the limit of zero pressure. The minimum conductivity is Cahill's estimate of what vibrations alone would carry in the same solid fully disordered, at high temperature, and isn't the crystal's.", "An elastically stable crystal can still have unstable vibrations.", "The remaining notes are on the crystal's structure and ground state.", "In a wide-gap oxide of Ti, V, Nb, Ta, Mo or W, the gap in r²SCAN is typically 0 to 15% below the measured edge of absorption, by our tests."], "values": {"bulk_modulus_GPa": 46.7, "shear_modulus_GPa": 28.4, "young_modulus_GPa": 70.9, "poisson_ratio": 0.25, "elastically_stable": true, "elastic_constants_GPa": {"C11": 75.6, "C12": 30.1, "C13": 21.0, "C22": 109, "C23": 47.2, "C33": 68.6, "C44": 39.6, "C55": 25.0, "C66": 33.4, "C15": -10.5, "C25": -6.7, "C35": -4.9, "C46": -5.5}, "density_g_per_cm3": 3.98, "hydrostatic_bulk_modulus_GPa": 43.4, "bulk_modulus_bounds_GPa": [43.4, 49.9], "shear_modulus_bounds_GPa": [27.0, 29.9], "universal_anisotropy_index": 0.69, "bulk_over_shear_modulus": 1.64, "young_moduli_along_x_y_z_GPa": [63.1, 72.6, 47.1], "linear_compressibilities_along_x_y_z_per_TPa": [10.4, 2.26, 10.3], "longitudinal_sound_speed_km_per_s": 4.61, "transverse_sound_speed_km_per_s": 2.67, "mean_sound_speed_km_per_s": 2.97, "debye_temperature_K": 351, "minimum_lattice_thermal_conductivity_W_per_m_K": 0.88}, "structure": {"cell": {"a": 6.819, "b": 9.604, "c": 10.588, "beta": 105.27}, "sites": [["Y", "4e", 0.2891, 0.023, 0.7246], ["Mo", "4e", 0.1197, 0.0962, 0.1551], ["Mo", "4e", 0.4196, 0.7434, 0.9893], ["O", "2a", 0, 0, 0], ["O", "4e", 0.0523, 0.0292, 0.2913], ["O", "4e", 0.1107, 0.2227, 0.6461], ["O", "4e", 0.2558, 0.6352, 0.3843], ["O", "4e", 0.2815, 0.6528, 0.0821], ["O", "4e", 0.3768, 0.0567, 0.1812], ["O", "4e", 0.3801, 0.168, 0.9006], ["O", "4e", 0.4791, 0.1267, 0.604]], "relaxed_in": "r²SCAN", "starting_structure": "a measured one from the Crystallography Open Database"}, "ground_state": {"method": "r²SCAN", "program": "dft", "energy_above_hull_meV_per_atom": 0, "magnetic_order": "none"}, "run_times": {"this_property": ["r²SCAN relaxation in a fixed cell for the elastic constants, 6 runs (42 atoms, 24 k-points): from 8 s (3 steps) to 19 s (9 steps) on one H100 GPU, summing to 88 s.", "r²SCAN relaxation in a fixed cell for the elastic constants (42 atoms, 24 k-points, 6 steps): 9.2 min on 4 vCPUs (Intel Xeon Platinum 8375C).", "r²SCAN relaxation in a fixed cell for the elastic constants, 2 runs (42 atoms, 24 k-points): 72 s (7 steps) and 97 s (9 steps) on 16 vCPUs (Intel Xeon 6975P-C).", "Together these used 82 vCPU-minutes and 88 s of an H100."]}}